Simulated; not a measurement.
{"formula": "VCoRuAl", "space_group": "F-43m", "property": "optical response and colour of a metal", "method": {"name": "r²SCAN", "program": "dft", "known_error": "In our tests on 21 metals, its reflectance near 633 nm missed the measured one by 4 percentage points in the median, but by 19 to 28 in copper, TiN and AuAl₂, and in an earlier test by 38 in VN."}, "notes": ["The spectrum is that of independent particles, without local fields or spin–orbit coupling. The free electrons' damping isn't calculated, but taken as 0.1 eV. The transitions between bands are smeared by 0.1 eV, and their lifetimes, which would smooth peaks and dips, are left out.", "A reflectance is a flat surface's at normal incidence, and the colour is that of its mirror reflection in daylight. They and ε are means over polarisations. The film is free-standing and has that mean ε, and the sunlight is AM1.5G. The sphere is far smaller than the wavelength, and a value for a range is a mean over photon energy.", "These are the figures of the magnetic order that is given, and can change much with that order. The plasma energy and colour can be far off if the moments are false. Its magnetic order, with its orbitals, has less symmetry than the structure, and so adds to any difference between polarisations. Domains, or warmth, would average that part out.", "The lowest plasmon is taken as the first energy at which ε₁ rises through zero with an ε₂ under 2, or under 5 if that zero is sharp. The strongest peak of energy loss can lie far higher. Over 8 eV ε₁ often grazes zero, so the plasmon can be many eV wide, and another zero could have counted. Its energy hasn't been tested against measurement.", "The remaining notes are on the crystal's structure and ground state.", "r²SCAN puts the magnetic metals Cr, Fe and Co too low in energy beside many of their compounds, so one that has been made can seem unstable, most of all where that element is among its competing phases.", "r²SCAN can give a metal moments that are too large, or that the real one lacks, and can choose the wrong order."], "structure": {"cell": {"a": 5.861}, "sites": [["V", "4a", 0, 0, 0], ["Co", "4c", 0.25, 0.25, 0.25], ["Ru", "4d", 0.75, 0.75, 0.75], ["Al", "4b", 0.5, 0.5, 0.5]], "relaxed_in": "r²SCAN", "starting_structure": "a calculated one from the Open Quantum Materials Database"}, "values": {"unscreened_plasma_energy_of_free_electrons_eV": 2.84, "polarisation_of_plasmon_and_onset": "in the direction in which the crystal conducts best", "lowest_plasmon_eV": 19.97, "interband_onset_eV": null, "reflectance_percent": {"450 nm": 62, "550 nm": 62, "633 nm": 55, "650 nm": 54}, "permittivity_at_633_nm": {"ε1": 30, "ε2": 26}, "interband_ε2": {"0.5 eV": 40, "0.75 eV": 22, "1 eV": 15, "1.25 eV": 20, "1.5 eV": 23, "2 eV": 28, "3 eV": 27, "5 eV": 8.4}, "colour_CIELAB": {"L*": 82, "a*": -4, "b*": -1, "C*": 5}, "sunlight_absorbed_by_an_opaque_piece_percent": 44, "daylight_through_a_10_nm_film_percent": 9, "width_of_hyperbolic_range_eV": null, "absorption_of_a_small_sphere_in_water_um2_per_um3": {"400 to 700 nm": 6.7, "700 to 1350 nm": 2.8}, "mean_interband_ε2_from_800_to_2500_nm": 22}, "ground_state": {"method": "r²SCAN", "program": "dft", "energy_above_hull_meV_per_atom": 53, "magnetic_order": "antiferromagnetic"}, "notes_on_the_results": {"notes": ["The free electrons' plasma energy is 2.84 eV (2.9 along a, 2.9 along b and 2.6 along c). The plasmon is given for light polarised in the direction in which the crystal conducts best. That polarisation's ε₁ first rises through zero at 0.62 eV, but with an ε₂ of 29 that is too damped to count as a plasmon. The lowest zero that is sharp, or has little loss, is the plasmon at 19.97 eV.", "Up to 8 eV, the mean ε₂ of the transitions between bands has a local peak of 46 at 2.3 eV. For light polarised in the direction in which the crystal conducts best, the ε₂ of the transitions between bands is already over 1 at 0.3 eV, the lowest energy that is looked at, so no onset is given. A clear window, in which it stays under 1 just above the plasmon, is looked for only where the plasmon lies under 5 eV.", "The absorption of a small sphere of it in water has no strong, clear peak between 0.5 and 5 eV, but rises to 63 μm² per μm³ by 5 eV. The sphere's plasmon needs ε₁ near −3.5 and a small ε₂.", "From 0.34 eV to 0.52 eV, ε₁ is negative for one polarisation and positive for another, and that is the widest of several such stretches. But to count as hyperbolic it has to be larger in size than ε₂ in both, and no such range is 0.05 eV wide. Within that stretch it comes nearest at 0.40 eV, where ε is −21 + 64i along a and 7.3 + 58i along c.", "The order of its spins splits polarisations that the structure makes alike, so its contrast between polarisations and any hyperbolic range may owe something to that order, and aren't given as values."]}, "run_times": {"this_property": ["r²SCAN single point with independent-particle optics (8 atoms, 864 k-points, 115 bands, k·p interpolation between the k-points, spin-polarised): 4.5 min on 4 vCPUs (AMD EPYC)."]}}